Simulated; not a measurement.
{"material": "amorphous Ti₀.₈Al₀.₂O₁.₉ on GaAs", "family": "amorphous insulators on silicon, germanium and other cubic channels", "design": {"channel": "GaAs", "host": "Ti", "guest": "Al", "share": 0.2, "nitrogen": 0}, "what": "one cell of amorphous Ti₀.₈Al₀.₂O₁.₉", "formula": "Al8Ti32O76", "method": "Quenched from the melt with the learned potential PET-MAD, which also gave the vibrations, and relaxed with its cell in r²SCAN (our DFT code). The gap with vibrations is from one snapshot, so its difference from the gap at rest is noisy. A gap is at Γ. It passes over one filled level for every 20 anions, and up to as many empty ones that are spread over fewer than ten atoms. The number of empty levels that are passed over is 2 in r²SCAN, 0 in HSE06, and in dielectric-dependent PBE0 0 at rest and 1 in the snapshot. So those four gaps may not all end on the same level. With no empty level passed over in each, and the same filled ones, the gaps would be 3.41, 4.63, 5.49 and 5.19 eV. Our DFT code is version 0.2.0, and VASP is version 6.6.1, in our patched build r10. PET-MAD gives forces in two ways, as the gradient of its energy and by a quicker direct prediction, which needn't agree with it. This cell was quenched with the gradient, and the glasses in the method's own check against measurements with the direct forces. The optical permittivity is from r²SCAN in VASP.", "check_against_measurements": {"summary": "This method failed its check, against internal photoemission from one group on 12 channels and photoemission from seven groups on silicon. Between channels, a change in the insulator's conduction edge over the channel's valence edge was 0.68 eV off (root mean square), where 0.5 was allowed and predicting no change gives 0.70. A change of insulator was 0.69 eV off for electrons, against 0.64, and 0.87 for holes, against 0.92. Without silica, both were about twice as far off as predicting no change. Against internal photoemission, the conduction edges of insulators other than silica lay 0.5 eV too low on silicon, on average, and 0.5 eV too high on germanium. Barriers for holes were 0.7 eV too high on average, and Al₂O₃'s and HfO₂'s on silicon 0.9 to 2.3 eV too high. Nine of the alloy channels weren't compared, SiGe among them. The channel's gap, which the barrier for electrons subtracts, is unchecked, as are the density, the permittivity and the bonds.", "properties": {}}, "caveats": ["By our own rule, a cell is partly crystallised if its cations' strongest Bragg peak is over half a perfect crystal's. Glassy ones have 0.15 to 0.4 of it, and some lie between.", "The hybrid's gaps of these glasses can miss those of real films by about 2 eV either way. Silica's is 9.9 eV against a measured 8.9 (Afanas'ev and Stesmans, 2000)."], "quench_ps": 13.8, "partly_crystallised": false, "density_g_cm3": 2.978, "optical_permittivity_zz": 3.869, "gap_ev": {"r2scan": 3.533, "hse06": 4.634, "dielectric_dependent_pbe0": 5.486, "dielectric_dependent_pbe0_with_vibrations": 5.39}, "cations": {"Al": {"anions_around": 4.25, "median_bond_angstrom": 1.767}, "Ti": {"anions_around": 4.906, "median_bond_angstrom": 1.886}}, "largest_force_left_ev_angstrom": 0.03, "structure_from_learned_potential": {"lattice_angstrom": [[11.839, 0.0, 0.0], [0.0, 11.839, 0.0], [0.0, 0.0, 11.839]], "sites_fractional": [["O", 0.5901, 0.2487, 0.4997], ["O", 0.7796, 0.4928, 0.8318], ["O", 0.3203, 0.3696, 0.2464], ["O", 0.9487, 0.245, 0.3783], ["Ti", 0.3467, 0.8974, 0.666], ["O", 0.4519, 0.642, 0.5288], ["O", 0.4798, 0.8551, 0.6209], ["Ti", 0.629, 0.0369, 0.1847], ["Ti", 0.7692, 0.341, 0.8338], ["Ti", 0.9897, 0.893, 0.2604], ["O", 0.7389, 0.7049, 0.8801], ["Al", 0.4354, 0.2648, 0.9795], ["Ti", 0.8563, 0.1615, 0.2696], ["O", 0.6166, 0.9273, 0.8471], ["Ti", 0.7482, 0.8517, 0.8435], ["O", 0.7114, 0.1747, 0.174], ["Ti", 0.1036, 0.6282, 0.8883], ["Ti", 0.8105, 0.595, 0.9576], ["Ti", 0.0475, 0.2357, 0.7763], ["Ti", 0.1192, 0.4375, 0.5508], ["O", 0.1902, 0.895, 0.6063], ["O", 0.4326, 0.2365, 0.6716], ["O", 0.0243, 0.2789, 0.9155], ["O", 0.7516, 0.1102, 0.6224], ["Ti", 0.3438, 0.5858, 0.612], ["Ti", 0.8705, 0.0363, 0.6679], ["O", 0.0971, 0.7569, 0.9763], ["O", 0.4113, 0.3492, 0.8566], ["O", 0.8053, 0.3096, 0.9826], ["O", 0.8607, 0.8922, 0.934], ["O", 0.7053, 0.9096, 0.2273], ["Al", 0.9605, 0.8199, 0.012], ["O", 0.4746, 0.5905, 0.1868], ["O", 0.884, 0.7788, 0.2705], ["O", 0.0262, 0.9036, 0.1132], ["O", 0.459, 0.6172, 0.9352], ["Ti", 0.7249, 0.7986, 0.3307], ["Ti", 0.0769, 0.941, 0.5127], ["O", 0.3542, 0.9611, 0.8073], ["O", 0.4067, 0.4213, 0.0493], ["O", 0.1665, 0.3267, 0.4173], ["O", 0.5784, 0.8245, 0.4123], ["O", 0.2995, 0.6971, 0.0959], ["O", 0.8036, 0.8182, 0.4636], ["O", 0.0928, 0.317, 0.1332], ["Ti", 0.6325, 0.5896, 0.1726], ["O", 0.3152, 0.2187, 0.0541], ["O", 0.7527, 0.4172, 0.4131], ["O", 0.0084, 0.8027, 0.5585], ["O", 0.9645, 0.5556, 0.8921], ["O", 0.8996, 0.6879, 0.0622], ["O", 0.1098, 0.8942, 0.3661], ["Ti", 0.3307, 0.3541, 0.4101], ["Ti", 0.1841, 0.7861, 0.123], ["O", 0.5648, 0.4457, 0.5959], ["O", 0.5678, 0.0273, 0.0467], ["Ti", 0.3715, 0.4947, 0.9139], ["O", 0.0733, 0.4612, 0.7043], ["O", 0.6959, 0.6513, 0.2979], ["O", 0.1575, 0.0767, 0.458], ["O", 0.9649, 0.0432, 0.5498], ["Al", 0.6763, 0.1271, 0.4957], ["Ti", 0.4915, 0.9749, 0.9264], ["O", 0.4361, 0.8516, 0.9962], ["Al", 0.4513, 0.1521, 0.5459], ["O", 0.296, 0.7308, 0.6755], ["O", 0.9188, 0.5314, 0.2648], ["O", 0.8563, 0.3255, 0.205], ["O", 0.2462, 0.9061, 0.1954], ["O", 0.3714, 0.2179, 0.4416], ["O", 0.5145, 0.0319, 0.2771], ["O", 0.9523, 0.1138, 0.7709], ["O", 0.0867, 0.7108, 0.2136], ["O", 0.7356, 0.5175, 0.0623], ["Ti", 0.9272, 0.4991, 0.7368], ["Ti", 0.8231, 0.7516, 0.5974], ["Ti", 0.1385, 0.7342, 0.6249], ["Ti", 0.2402, 0.995, 0.3226], ["O", 0.4385, 0.1323, 0.8904], ["O", 0.7504, 0.1183, 0.3722], ["Al", 0.4987, 0.9521, 0.4003], ["Ti", 0.9581, 0.2765, 0.0686], ["O", 0.9312, 0.0221, 0.298], ["Al", 0.5513, 0.7513, 0.5438], ["O", 0.1971, 0.1765, 0.7828], ["Ti", 0.2317, 0.2592, 0.1685], ["O", 0.2227, 0.5392, 0.9075], ["O", 0.08, 0.701, 0.7593], ["O", 0.6105, 0.7136, 0.0887], ["Al", 0.4481, 0.4423, 0.1992], ["Ti", 0.3389, 0.1251, 0.7666], ["O", 0.1736, 0.6014, 0.5551], ["Ti", 0.4971, 0.3706, 0.7182], ["O", 0.934, 0.143, 0.1188], ["O", 0.8889, 0.3392, 0.7343], ["O", 0.6783, 0.7183, 0.613], ["O", 0.4041, 0.5134, 0.7379], ["O", 0.2231, 0.1337, 0.2548], ["O", 0.4755, 0.4252, 0.3716], ["O", 0.3545, 0.0553, 0.6215], ["Ti", 0.6033, 0.396, 0.4592], ["O", 0.3523, 0.9435, 0.4087], ["O", 0.9951, 0.4551, 0.4713], ["O", 0.2978, 0.44, 0.541], ["Ti", 0.4541, 0.7097, 0.0551], ["Ti", 0.8918, 0.4106, 0.3495], ["Al", 0.9475, 0.6593, 0.2056], ["O", 0.6018, 0.4168, 0.1946], ["O", 0.6282, 0.3209, 0.7817], ["O", 0.8836, 0.6091, 0.6434], ["Ti", 0.6916, 0.3182, 0.1064], ["O", 0.0756, 0.2716, 0.6043], ["O", 0.5782, 0.2746, 0.0239], ["O", 0.8253, 0.8807, 0.7031], ["O", 0.5509, 0.0455, 0.5046], ["Ti", 0.0778, 0.2091, 0.4645]]}, "structure_after_r2scan": {"lattice_angstrom": [[11.604, 0.043, -0.074], [0.043, 11.665, 0.343], [-0.074, 0.343, 12.22]], "sites_fractional": [["O", 0.5903, 0.2522, 0.513], ["O", 0.7783, 0.4911, 0.8439], ["O", 0.3299, 0.3679, 0.244], ["O", 0.9542, 0.2446, 0.3742], ["Ti", 0.3469, 0.8994, 0.6666], ["O", 0.4465, 0.6472, 0.5269], ["O", 0.4812, 0.8561, 0.6231], ["Ti", 0.6221, 0.0337, 0.1779], ["Ti", 0.7667, 0.337, 0.8471], ["Ti", 0.9882, 0.888, 0.263], ["O", 0.7434, 0.7065, 0.8807], ["Al", 0.4376, 0.2622, 0.9737], ["Ti", 0.8555, 0.1602, 0.2727], ["O", 0.6137, 0.9308, 0.8424], ["Ti", 0.7493, 0.856, 0.8374], ["O", 0.7126, 0.1667, 0.1748], ["Ti", 0.1019, 0.6417, 0.901], ["Ti", 0.8118, 0.5925, 0.9625], ["Ti", 0.0482, 0.2501, 0.7762], ["Ti", 0.1163, 0.4284, 0.5513], ["O", 0.1875, 0.897, 0.6053], ["O", 0.4335, 0.2389, 0.6699], ["O", 0.0239, 0.2713, 0.9157], ["O", 0.756, 0.1103, 0.6222], ["Ti", 0.3369, 0.5866, 0.6075], ["Ti", 0.8819, 0.0388, 0.6662], ["O", 0.0946, 0.775, 0.9777], ["O", 0.413, 0.3504, 0.8517], ["O", 0.8096, 0.3065, 0.9927], ["O", 0.8571, 0.9032, 0.9282], ["O", 0.702, 0.9078, 0.2307], ["Al", 0.9553, 0.831, 0.0144], ["O", 0.4674, 0.5878, 0.174], ["O", 0.882, 0.7708, 0.2703], ["O", 0.0172, 0.9068, 0.1182], ["O", 0.4573, 0.6246, 0.9236], ["Ti", 0.7219, 0.791, 0.3341], ["Ti", 0.0762, 0.9416, 0.5056], ["O", 0.355, 0.96, 0.8031], ["O", 0.399, 0.4212, 0.0324], ["O", 0.1659, 0.3312, 0.4169], ["O", 0.5804, 0.8272, 0.417], ["O", 0.2907, 0.6909, 0.0825], ["O", 0.8057, 0.8024, 0.4619], ["O", 0.1023, 0.3233, 0.1238], ["Ti", 0.6306, 0.5862, 0.1719], ["O", 0.3286, 0.2105, 0.0613], ["O", 0.7534, 0.4167, 0.4099], ["O", 0.0027, 0.8056, 0.5636], ["O", 0.9678, 0.5544, 0.9015], ["O", 0.8985, 0.6915, 0.0617], ["O", 0.1118, 0.885, 0.367], ["Ti", 0.3333, 0.3629, 0.4067], ["Ti", 0.1841, 0.7885, 0.1213], ["O", 0.5788, 0.4517, 0.6076], ["O", 0.5701, 0.024, 0.0405], ["Ti", 0.3714, 0.5008, 0.8958], ["O", 0.0705, 0.4332, 0.7134], ["O", 0.6835, 0.6476, 0.2967], ["O", 0.1611, 0.0722, 0.4468], ["O", 0.9722, 0.0518, 0.5463], ["Al", 0.6793, 0.1309, 0.4989], ["Ti", 0.4909, 0.9759, 0.9235], ["O", 0.4271, 0.8548, 0.9972], ["Al", 0.4545, 0.1575, 0.5478], ["O", 0.294, 0.7287, 0.6752], ["O", 0.9187, 0.5259, 0.2567], ["O", 0.8538, 0.3212, 0.2056], ["O", 0.2498, 0.9008, 0.1966], ["O", 0.3718, 0.2232, 0.4422], ["O", 0.5095, 0.0361, 0.2721], ["O", 0.9606, 0.1176, 0.7627], ["O", 0.0896, 0.7071, 0.2111], ["O", 0.7355, 0.5115, 0.0685], ["Ti", 0.9312, 0.4955, 0.7526], ["Ti", 0.8254, 0.7504, 0.6014], ["Ti", 0.1332, 0.7341, 0.6352], ["Ti", 0.2412, 0.9866, 0.3188], ["O", 0.4366, 0.1327, 0.8877], ["O", 0.7533, 0.1309, 0.3796], ["Al", 0.5011, 0.9588, 0.3987], ["Ti", 0.9648, 0.2736, 0.0682], ["O", 0.9262, 0.0131, 0.3079], ["Al", 0.5497, 0.7535, 0.5473], ["O", 0.2011, 0.1865, 0.7806], ["Ti", 0.2409, 0.2577, 0.1655], ["O", 0.2206, 0.5457, 0.8967], ["O", 0.0736, 0.7073, 0.7697], ["O", 0.6103, 0.7099, 0.0812], ["Al", 0.4407, 0.4397, 0.1695], ["Ti", 0.3398, 0.1269, 0.7619], ["O", 0.1603, 0.5996, 0.5726], ["Ti", 0.5012, 0.3697, 0.7187], ["O", 0.9455, 0.1412, 0.1294], ["O", 0.8803, 0.338, 0.7449], ["O", 0.6781, 0.7172, 0.6192], ["O", 0.4036, 0.5151, 0.7314], ["O", 0.2226, 0.1312, 0.2521], ["O", 0.4782, 0.4345, 0.3955], ["O", 0.354, 0.0595, 0.6202], ["Ti", 0.6079, 0.4041, 0.4737], ["O", 0.3536, 0.9378, 0.4091], ["O", 0.9922, 0.4547, 0.4682], ["O", 0.2912, 0.4437, 0.5365], ["Ti", 0.4493, 0.7057, 0.0446], ["Ti", 0.8934, 0.407, 0.3493], ["Al", 0.9474, 0.6584, 0.2016], ["O", 0.5918, 0.4103, 0.1923], ["O", 0.6283, 0.3088, 0.7897], ["O", 0.8897, 0.6057, 0.6545], ["Ti", 0.693, 0.3189, 0.1102], ["O", 0.075, 0.2675, 0.5976], ["O", 0.5815, 0.2776, 0.0223], ["O", 0.829, 0.8805, 0.7013], ["O", 0.5512, 0.049, 0.4995], ["Ti", 0.0811, 0.2061, 0.4636]]}, "run_times": ["r²SCAN and HSE06 on the channel's crystal in our DFT code (8 atoms): 46 s on 16 vCPUs (Intel Xeon).", "melt and quench of the insulator on the channel with PET-MAD, 10 runs (245 atoms): 819 to 1,539 s each on 16 vCPUs (AMD EPYC, Intel Xeon).", "r²SCAN relaxation of the stack in our DFT code, 10 runs (245 atoms): 288 to 1,048 s each on 16 vCPUs (AMD EPYC, Intel Xeon).", "melt, quench and vibrations of the glass with PET-MAD, on its energy's gradient, 6 runs (116 atoms): 3,878 to 4,154 s each on 4 vCPUs (AMD EPYC).", "r²SCAN relaxation of the glass in our DFT code, 6 runs (116 atoms): 166 to 371 s each on 16 vCPUs (AMD EPYC).", "levels of the glass in our DFT code, once with HSE06 and twice with dielectric-dependent PBE0, 6 runs (116 atoms): 384 to 989 s each on 16 vCPUs (AMD EPYC, Intel Xeon)."]}